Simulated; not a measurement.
{"formula": "Mo2PdPt3", "space_group": "Pmm2", "property": "relaxed structure and formation energy", "method": {"name": "r²SCAN", "program": "our DFT code", "known_error": "On alloys and other crystals with few anions or none in our tests, it missed measured formation enthalpies by 0.05 eV per atom and volumes by 1.5% on average. Its competing phases and elements may have used any of our builds. Put on one zero, their energies agreed within 0.13 meV per atom in nine of ten, but about one magnetic run in fifty ended in another state."}, "notes": ["A learned potential took the relaxation's first steps, and DFT finished it. No distortion of lower symmetry was looked for, except any that an order of spins or orbitals brings, so the crystal may be unstable against one.", "The values with spin–orbit coupling rest on a further run, with no atom moved. All the others leave it out. In our tests on six compounds, our DFT code and VASP differed by 0.01 eV per atom on average in the coupling's effect on the formation energy.", "The hull is built from a list of measured and predicted phases of these elements, in the same method. Most of those were relaxed by a learned potential and then loosely by DFT, which in a few left the potential's cell as it was.", "In our tests the cohesive energies of 22 transition metals missed by 0.4 eV per atom on average, and a compound carries its elements' errors in proportion.", "The states at the Fermi level are averaged over about 0.1 eV.", "A label such as Mo1 counts that element's sites, in the structure's order.", "The formation energy is relative to bcc Mo, fcc Pd (ferromagnetic in r²SCAN, unlike the real metal; the moments lower that metal by about 10 meV per Pd atom) and fcc Pt.", "Our list of phases has no other structure of this formula, so none was compared."], "values": {"formation_energy_eV_per_atom": -0.323, "energy_above_hull_meV_per_atom": 0, "cohesive_energy_eV_per_atom": 5.72, "band_gap_eV": 0.0, "states_at_fermi_level_per_eV_per_atom": 0.62, "unenhanced_sommerfeld_coefficient_mJ_per_K2_per_mol_of_atoms": 1.46, "density_g_per_cm3": 16.27, "volume_Å3_per_atom": 15.03, "magnetic_order": "none", "formation_energy_with_spin_orbit_eV_per_atom": -0.312, "band_gap_with_spin_orbit_eV": 0.0, "states_at_fermi_level_with_spin_orbit_per_eV_per_atom": 0.62, "dimensions_of_bonding": 3, "is_polar": true, "nearest_neighbours_Å": {"Pd–Pt": 2.7, "Pt–Pt": 2.73, "Mo–Pt": 2.75, "Mo–Mo": 2.76}, "neighbours": {"Mo1": "2 Mo at 2.76 Å, 9 Pt (4 at 2.76, 4 at 2.77 and 1 at 2.81 Å) and 1 Pd at 2.77 Å [cuboctahedron]", "Mo2": "6 Pt (4 at 2.75, 1 at 2.77 and 1 at 2.78 Å), 2 Mo at 2.76 Å and 4 Pd at 2.78 Å [cuboctahedron]", "Pd": "5 Pt (1 at 2.70 and 4 at 2.78 Å), 2 Pd at 2.76 Å and 5 Mo (1 at 2.77 and 4 at 2.78 Å) [cuboctahedron]", "Pt1": "1 Pd at 2.70 Å, 5 Mo (4 at 2.75 and 1 at 2.81 Å) and 6 Pt (2 at 2.76 and 4 at 2.82 Å) [cuboctahedron]", "Pt2": "7 Pt (1 at 2.73, 2 at 2.76 and 4 at 2.82 Å) and 5 Mo (4 at 2.76 and 1 at 2.78 Å) [cuboctahedron]", "Pt3": "3 Pt (1 at 2.73 and 2 at 2.76 Å), 5 Mo at 2.77 Å and 4 Pd at 2.78 Å [cuboctahedron]"}, "lowest_mixture_of_other_formulas": [{"formula": "MoPt2", "space_group": "Immm", "share_of_atoms": 0.562, "formation_energy_eV_per_atom": -0.387, "structure_is_from": "the Materials Project"}, {"formula": "MoPt", "space_group": "Pmma", "share_of_atoms": 0.25, "formation_energy_eV_per_atom": -0.348, "structure_is_from": "the Materials Project"}, {"formula": "MoPd8", "space_group": "I4/mmm", "share_of_atoms": 0.188, "formation_energy_eV_per_atom": -0.092, "structure_is_from": "Alexandria"}], "energy_above_that_mixture_meV_per_atom": -2}, "structure": {"cell": {"a": 2.759, "b": 3.946, "c": 8.283}, "sites": [["Mo", "1a", 0, 0, 0], ["Mo", "1d", 0.5, 0.5, 0.4989], ["Pd", "1a", 0, 0, 0.6656], ["Pt", "1a", 0, 0, 0.3396], ["Pt", "1d", 0.5, 0.5, 0.1627], ["Pt", "1d", 0.5, 0.5, 0.8335]], "relaxed_in": "r²SCAN", "before_relaxation": {"source": "a calculated one from the Open Quantum Materials Database", "space_group": "Pmm2", "cell": {"a": 2.781, "b": 3.974, "c": 8.344}, "sites": [["Mo", "1a", 0, 0, 0], ["Mo", "1d", 0.5, 0.5, 0.4981], ["Pd", "1a", 0, 0, 0.665], ["Pt", "1a", 0, 0, 0.3392], ["Pt", "1d", 0.5, 0.5, 0.1627], ["Pt", "1d", 0.5, 0.5, 0.8334]]}}, "notes_on_the_results": {"notes": ["No lower state came from starting with parallel or opposed spins."]}, "run_times": {"relaxation_and_ground_state": ["The learned potential PET-MAD, first guess at the structure, which DFT may not use (6 atoms): 18 s on 4 vCPUs (AMD EPYC).", "Our DFT code, r²SCAN single point, 10 runs: from 13 s (6 atoms, 324 k-points, light settings) to 60 s (12 atoms, 216 k-points, spin-polarised, light settings) on 4 vCPUs (AMD EPYC), summing to 3.6 min.", "Our DFT code, r²SCAN single point, 3 runs (12 atoms, spin-polarised, light settings): from 17 s (162 k-points) to 32 s (180 k-points) on 16 vCPUs (AMD EPYC), summing to 73 s.", "Our DFT code, r²SCAN relaxation (6 atoms, 420 k-points, 5 steps): 19 s on 4 vCPUs (AMD EPYC).", "Our DFT code, r²SCAN relaxation (6 atoms, 936 k-points, 4 steps): 18 s on 16 vCPUs (AMD EPYC).", "Our DFT code, r²SCAN single point with band energies (6 atoms, 480 k-points, bands at 422 k-points): 12 s on 16 vCPUs (AMD EPYC).", "Our DFT code, r²SCAN single point with density of states (6 atoms, 216 k-points, 1,728-point k-mesh for the density of states): 27 s on 4 vCPUs (AMD EPYC).", "Our DFT code, r²SCAN+SOC single point with density of states (6 atoms, 216 k-points, 1,728-point k-mesh for the density of states): 47 s on 16 vCPUs (AMD EPYC).", "Together these used 59 vCPU-minutes."]}}